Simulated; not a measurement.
{"formula": "KBiP4O12", "space_group": "P2_1", "property": "band gap", "method": {"name": "HSE06, without phonons or spin–orbit coupling, but for the values that name the coupling", "program": "dft", "known_error": "In our tests on 56 compounds of Tl, Pb or Bi, HSE06 without spin–orbit coupling missed the measured gap by 0.5 eV on average, and was usually too wide."}, "notes": ["HSE06's band edges were sought on its k-mesh, at points where the ground state's bands lie at or near their edges, and where its own levels pointed to a narrower gap. So a place that symmetry doesn't fix is usually taken from those bands, and is only rough.", "The change that spin–orbit coupling makes to the gap is from HSE06 made self-consistent with it.", "In our tests on 16 gaps under 4 eV, HSE06 with the coupling was 0.2 eV narrower than measured on average, and it can be 1 eV narrower in an ionic crystal.", "Coordinates of k are in the reciprocal axes of the conventional cell."], "structure": {"cell": {"a": 7.272, "b": 8.462, "c": 7.969, "beta": 91.81}, "sites": [["K", "2a", 0.2334, 0.0031, 0.2801], ["Bi", "2a", 0.2634, 0.3167, 0.7573], ["P", "2a", 0.0653, 0.9461, 0.9012], ["P", "2a", 0.1177, 0.5767, 0.4003], ["P", "2a", 0.4015, 0.7458, 0.899], ["P", "2a", 0.4987, 0.4718, 0.3775], ["O", "2a", 0.034, 0.7313, 0.3503], ["O", "2a", 0.0396, 0.4402, 0.2777], ["O", "2a", 0.0681, 0.4162, 0.9644], ["O", "2a", 0.1042, 0.5219, 0.5763], ["O", "2a", 0.1828, 0.0891, 0.9281], ["O", "2a", 0.189, 0.7923, 0.8768], ["O", "2a", 0.3272, 0.5862, 0.3482], ["O", "2a", 0.3312, 0.0712, 0.6129], ["O", "2a", 0.4243, 0.5887, 0.8198], ["O", "2a", 0.4604, 0.7718, 0.0784], ["O", "2a", 0.4708, 0.3645, 0.5227], ["O", "2a", 0.4886, 0.3765, 0.2049]], "relaxed_in": "r²SCAN", "starting_structure": "a calculated one from the Materials Cloud three-dimensional crystals database, as copied in the data set Massive Atomic Diversity"}, "values": {"band_gap_eV": 6.63, "gap_type": "indirect, but nearly direct", "valence_top_at": "near k = (0.3, 0, 0.1)", "conduction_bottom_at": "zone-boundary point k = (0.5, 0, −0.5)", "least_direct_gap_eV": 6.65, "least_direct_gap_at": "near k = (0.2, 0, 0.26)", "band_gap_with_spin_orbit_eV": 5.27, "gap_type_with_spin_orbit": "indirect", "least_direct_gap_with_spin_orbit_eV": 5.32}, "ground_state": {"method": "r²SCAN", "program": "dft", "energy_above_hull_meV_per_atom": 0, "band_gap_eV": 5.68, "band_gap_with_spin_orbit_eV": 4.36, "magnetic_order": "none"}, "run_times": {"this_property": ["HSE06 single point with band energies, 2 runs (36 atoms): 35 s (8 k-points, bands at 4 k-points) and 52 s (16 k-points, bands at 7 k-points) on 16 vCPUs (AMD EPYC).", "HSE06+SOC single point with band energies (36 atoms, 8 k-points, bands at 4 k-points): 4.2 min on 32 vCPUs (AMD EPYC).", "Together these used 2.6 vCPU-hours."]}}